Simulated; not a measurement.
{"step": "CH3CH2OH* + Br* → CH3CH2O* + HBr*", "covered_by": "Br*, 6 in the cell, or 5.3 a nm²", "face": "Mo(110)", "about": "Part of a network of reactions for the thermal atomic layer deposition of Mo on itself. The slab was cut from the crystal at rev-vdW-DF2's lattice (a = 3.149 Å), and is 6.7 Å thick, with its lowest 50% of atoms held. In rev-vdW-DF2's tests of this slab with Cl, CO and an adatom, a finer k-mesh than the energies' moved an energy of adsorption by up to 0.03 eV (1.5%), a wider cell (where the site was the same) by 0.02 eV (0.8%), and more held layers by 0.02 eV (0.9%), where the percentages are of those energies' mean size. ", "method": "Plane-wave PAW DFT in our DFT code. rev-vdW-DF2 made the structures and vibrations, from starts that learned potentials proposed, and r²SCAN+rVV10, optB88-vdW and RPBE are single points on those structures. optB88-vdW is close kin to rev-vdW-DF2, so their agreement shows little. RPBE has no dispersion, so it binds large fragments too weakly, to the slab and to each other. A star marks what is adsorbed. Energies are electronic, with no zero-point energy unless they say so. PET-MAD ran with D3 dispersion. The slab is Mo64, with its lowest 32 atoms held, in a cell of 1.12 nm² by 25 Å, with a dipole correction. Its k-mesh is 2×2 shifted for structures and 3×3 for energies, which are extrapolated from a Gaussian smearing of 0.2 eV. Each energy had a search for lower electronic states. rev-vdW-DF2's also tested for a magnet, and the other methods have spin only where it found one. In a bond or a structure the slab's atoms are marked (s) and the layer's (l), and z is from the slab's highest atom under the layer alone. Atoms count as bonded within 1.22 times the sum of their covalent radii plus 0.1 Å, and hollows of different stacking aren't told apart. Wavenumbers are with the slab held still, so by the reduced mass the stretch of a bond to one of its atoms is too low, by up to about half where that atom is much the lighter. The layer is held still too, so the stretch of a heavy atom's bond to one of its light atoms can be several times too low. The layer's copies are spectators, and whatever the equation names is added to them. Every structure has that same count, which stay whole on the slab but are arranged anew, and its energy is taken against the layer alone, as its own search arranged it, which needn't be the lowest way. What is added can squeeze the spectators into the rest of a small cell, which can cost more than on a wide face at this coverage. Only a metal atom that is added, bare or in a complex, may bond to spectators, and not if one of its ligands is their like. Any other bond to one counts as another species, and so as another step. Whether such a layer would form, or last at a process's temperature, isn't tested here. Each reactant and product is at its lowest found, in a cell of its own with the whole layer.", "the_layer_alone_in_rev-vdW-DF2": {"copies_by_their_bonds": {"Br to 3 Mo": 6}}, "search": "The learned potential PET-MAD began 18 scans and 40 guesses with the bonds half made, tried tops in 112 further arrangements of the spectators, and refined the lowest. DFT tried 2 of its lowest paths, and a lower one may exist. Moves between sites, of the spectators too, are taken to be faster than the step.", "known_errors": ["Against 15 barriers of small molecules on Ru, Rh, Ir and NiAl, derived from measurements (three are those of functionals that match molecular beams, one of them RPBE), the mean absolute error was 0.41 eV (46% of the mean size) in rev-vdW-DF2, 0.50 (55%) in r²SCAN+rVV10, 0.35 (39%) in optB88-vdW and 0.16 (18%) in RPBE. On average rev-vdW-DF2 put the 7 from the gas 0.56 eV (77%) too low, the 5 splittings on the surface 0.29 eV (31%) too low and the 3 recombinations 0.28 eV (22%) too high. In rev-vdW-DF2, 29 differences between them of over 0.2 eV (0.87 on average) were 58% off, and 86% had the right sign. So rev-vdW-DF2 missed our pass mark (0.2 eV and 25%, with differences under 50% off and 85% right in sign). RPBE met it. Trends between faces are barely tested. No measured case had a halogen, a precursor or a large ligand, or was on Mo or a silicide.", "That check is of clean faces. Among spectators only two values were checked, water's binding among O on Ru and CO's barrier to burning among O on Rh (with 0.44 of a layer, against the measured 0.5), and the mean absolute error was 0.18 eV (20% of the mean size) in rev-vdW-DF2, 0.33 (37%) in r²SCAN+rVV10, 0.18 (21%) in optB88-vdW and 0.27 (30%) in RPBE. These are too few for a pass.", "A lower arrangement may exist. A fragment that is no step's reactant has seldom had such a start.", "Of 161 random states and tops on covered faces, a search twice as long from another seed found one lower by over 0.1 eV for 29 (18%), by 1.12 eV at most, and only a higher one for 25. It found one for 1 of the 2 that had none.", "In 14 random cases with no spin in the narrower cells, VASP's r²SCAN+rVV10 gave the saddles' heights over their two ends within 0.008 eV of this program's on average (1.0% of their mean size), and 0.04 eV at worst."], "outcome": "The top is a saddle that was converged on DFT's forces, with a negative curvature along its mode. DFT relaxations from its two sides gave the structures before and after it. Those could stop at 0.05 eV/Å, so either may be a shelf and no true minimum.", "top_above_the_reactants_eV": {"covered": {"rev-vdW-DF2": 1.12, "r²SCAN+rVV10": 1.21, "optB88-vdW": 1.08, "RPBE": 1.47, "range": "0.39 eV, 32% of their mean size (0.13 eV without RPBE)"}, "clean": {"rev-vdW-DF2": 1.29, "r²SCAN+rVV10": 1.42, "optB88-vdW": 1.27, "RPBE": 1.45}}, "top_above_the_products_eV": {"covered": {"rev-vdW-DF2": 0.31, "r²SCAN+rVV10": 0.37, "optB88-vdW": 0.27, "RPBE": 0.31, "range": "0.10 eV, 32% of their mean size (0.10 eV without RPBE)"}, "clean": {"rev-vdW-DF2": 0.34, "r²SCAN+rVV10": 0.36, "optB88-vdW": 0.33, "RPBE": 0.37}}, "reaction_energy_eV": {"covered": {"rev-vdW-DF2": 0.81, "r²SCAN+rVV10": 0.84, "optB88-vdW": 0.81, "RPBE": 1.15, "range": "0.34 eV, 38% of their mean size (0.03 eV without RPBE)", "signs": "agree"}, "clean": {"rev-vdW-DF2": 0.95, "r²SCAN+rVV10": 1.06, "optB88-vdW": 0.93, "RPBE": 1.08}}, "rise_of_the_top_from_the_clean_face_eV": {"rev-vdW-DF2": 0.6, "r²SCAN+rVV10": 0.62, "optB88-vdW": 0.54, "RPBE": 0.95, "range": "0.41 eV, 61% of their mean size (0.08 eV without RPBE)", "signs": "agree"}, "rates": {"about": "By transition-state theory, at kT/h over the highest in free energy of the top and the two sides, with no tunnelling, diffusion or count of equivalent paths. Where two fragments meet, a constant is per site, and is to be multiplied by both coverages. The adsorbate's atoms vibrate harmonically on a rigid slab, with imaginary modes and those under 50 cm⁻¹ raised to that, which understates the entropy of what is loosely bound. They leave out the layer's own vibrations and the entropy of its arrangements.", "°C": [200, 300, 400], "forward": {"rev-vdW-DF2_zero_point_change_to_the_top_eV": -0.15, "rev-vdW-DF2_prefactor_over_the_top_at_300_°C_per_s": "6.4e+11", "log10_rate_constant_per_s": {"rev-vdW-DF2": [1.4, 3.2, 4.5], "r²SCAN+rVV10": [0.5, 2.4, 3.9], "optB88-vdW": [1.9, 3.6, 4.9], "RPBE": [-2.2, 0.2, 2.0], "range": [4.1, 3.4, 2.9], "range_without_RPBE": [1.4, 1.2, 1.0]}}, "backward": {"rev-vdW-DF2_zero_point_change_to_the_top_eV": -0.03, "rev-vdW-DF2_prefactor_over_the_top_at_300_°C_per_s": "2.1e+12", "log10_rate_constant_per_s": {"rev-vdW-DF2": [9.3, 9.9, 10.2], "r²SCAN+rVV10": [8.7, 9.3, 9.8], "optB88-vdW": [9.8, 10.3, 10.6], "RPBE": [9.3, 9.8, 10.2], "range": [1.1, 1.0, 0.8], "range_without_RPBE": [1.1, 1.0, 0.8]}}}, "in_rev-vdW-DF2": {"apart": {"CH3CH2OH*": "O to 1 Mo", "Br*": "Br to 3 Mo", "HBr*": "Br to 1 Mo", "CH3CH2O*": "O to 3 Mo"}, "along_the_path": {"before": {"eV_against_the_top_on_the_structures_mesh": -1.1, "parting_O8–H9_Å": 0.99, "forming_H9–Br10_Å": 4.06, "bonded": "O to 1 Mo; Br to 3 Mo"}, "top": {"eV_against_the_top_on_the_structures_mesh": 0.0, "parting_O8–H9_Å": 1.73, "forming_H9–Br10_Å": 1.5, "bonded": "O to 3 Mo; Br to 1 Mo"}, "after": {"eV_against_the_top_on_the_structures_mesh": -0.24, "parting_O8–H9_Å": 3.47, "forming_H9–Br10_Å": 1.51, "bonded": "O to 3 Mo; Br to 1 Mo"}}, "at_the_top": {"bonds_to_the_slab_Å": {"O8–Mo(s)": [2.21, 2.26, 2.44], "Br10–Mo(s)": [2.8]}, "own_bonds_Å": {"C1–C5": 1.51, "C5–O8": 1.48, "H9–Br10": 1.5}, "bader_charge_e": -0.61, "bader_charges_e": {"C1": 0.02, "C5": 0.4, "O8": -1.11, "Br10": -0.24}, "work_function_eV": {"the_layer_alone": 4.43, "with_it": 3.98}, "wavenumbers_cm-1": "37i 81 83 89 107 115 180 192 211 273 438 464 504 772 792 973 1073 1115 1249 1325 1360 1427 1430 1445 1808 2924 2952 2968 3017 3035", "to_the_nearest_spectators_Å": ["H3–Br(l) 2.83", "H6–Br(l) 2.95", "H6–Br(l) 3.06"], "structure_Å": "C1 0.00 0.00 3.80; H2 -0.93 0.47 4.14; H3 -0.24 -0.96 3.34; H4 0.62 -0.20 4.69; C5 0.77 0.88 2.84; H6 1.75 0.43 2.59; H7 0.97 1.88 3.27; O8 0.05 1.09 1.58; H9 -1.33 1.89 2.28; Br10 -2.48 2.74 2.71; Mo(s) -1.54 0.08 0.01; Mo(s) 1.17 0.15 -0.08; Mo(s) 0.33 2.72 0.04; Mo(s) -2.55 2.79 -0.09; Br(l) 0.42 -3.42 2.10; Br(l) 3.76 -1.66 2.08; Br(l) 4.26 2.10 2.10"}}, "run_times": ["a search for a fragment's layers with the learned potential PET-MAD (78 atoms): 1,186 s on 16 vCPUs (AMD EPYC).", "anneals by molecular dynamics, and relaxations with a learned potential, and not DFT (70 atoms): 137 s on one shared H100.", "relaxations with a learned potential, and not DFT (70 atoms): 1 s on one shared H100.", "rev-vdW-DF2 relaxation of a slab in our DFT code, 5 runs (70 atoms): 35 to 64 s each on 16 vCPUs (AMD EPYC, Intel Xeon).", "rev-vdW-DF2 single point on a slab in our DFT code, with a search for lower electronic states, 4 runs (70 to 80 atoms): 18 to 732 s each on 16 vCPUs (AMD EPYC, Intel Xeon).", "a search for a fragment's poses with the learned potential PET-MAD (73 atoms): 307 s on 16 vCPUs (AMD EPYC).", "a search for a step's saddles with the learned potential PET-MAD, 2 runs (74 to 80 atoms): 638 to 1,352 s each on 16 vCPUs (AMD EPYC, Intel Xeon).", "a search for a fragment's poses among spectators with the learned potential PET-MAD (79 atoms): 335 s on 16 vCPUs (AMD EPYC).", "rev-vdW-DF2 search for a saddle and its ends in our DFT code, with the learned potential PET-MAD choosing the steps (80 atoms): 2,474 s on 16 vCPUs (AMD EPYC).", "r²SCAN+rVV10 single point on a slab in our DFT code, with a search for lower electronic states, 2 runs (70 to 80 atoms): 139 to 276 s each on 16 vCPUs (AMD EPYC).", "optB88-vdW single point on a slab in our DFT code, with a search for lower electronic states, 2 runs (70 to 80 atoms): 59 to 65 s each on 16 vCPUs (AMD EPYC, Intel Xeon).", "RPBE single point on a slab in our DFT code, with a search for lower electronic states, 2 runs (70 to 80 atoms): 48 to 203 s each on 16 vCPUs (Intel Xeon).", "rev-vdW-DF2 force constants of an adsorbate by finite differences in our DFT code, 2 runs (80 atoms): 539 to 3,449 s each on 16 vCPUs (Intel Xeon)."]}